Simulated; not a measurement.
{"formula": "ScHf4N5", "space_group": "I4/m", "property": "dilute substitutional solute", "of": {"solute": "O", "on_the_site_of": "N"}, "method": {"name": "r²SCAN supercell, relaxed in a fixed cell and corrected for its strain", "program": "dft", "known_error": "In pure non-magnetic metals, plain r²SCAN missed 22 measured heats of solution by 0.13 eV on average and up to 0.5, 32 changes of volume by 0.6 Å³ and up to 3.8, with transition metals' the worst, and 18 bindings with a vacancy by 0.07 eV and up to 0.2, and all three heats at saturation were 0.3 to 0.7 eV too high; no compound was checked."}, "notes": ["One atom of O took the place of one of N in a supercell of 80 atoms that repeats every 10.1 Å, and the atoms were relaxed in the fixed cell. Each of two unlike sites was calculated.", "An element's sites are numbered in the order in which the structure lists them.", "The values leave out spin–orbit coupling."], "structure": {"cell": {"a": 7.139, "c": 4.519}, "sites": [["Sc", "2a", 0, 0, 0], ["Hf", "8h", 0.201, 0.3974, 0], ["N", "2b", 0, 0, 0.5], ["N", "8h", 0.0987, 0.6992, 0]], "relaxed_in": "r²SCAN", "starting_structure": "a calculated one from the Alexandria database"}, "values": {"replaces": "N", "site": ["N", "2b", 0, 0, 0.5], "heat_of_solution_from_its_element_eV": -4.72, "chemical_potential_of_the_replaced_atom_for_that_heat_from_its_element_eV": -3.46, "heat_of_solution_at_saturation_eV": 0.95, "change_of_volume_Å3_per_solute_atom": 0.2}, "ground_state": {"method": "r²SCAN", "program": "dft", "energy_above_hull_meV_per_atom": 10, "magnetic_order": "none"}, "notes_on_the_results": {"notes": ["Its heat of solution on N1 is −4.72 eV, counted from O₂ molecules, so dissolving it gives off heat. That is for the growth of the host that favours the solute most, with a chemical potential, counted from the element at 0 K, of −3.46 eV for N, in equilibrium with solid HfN from OQMD and solid Hf₃N₂ from the Materials Project. The heat would be −4.53 eV on N2. At saturation the heat on N1 is 0.95 eV, with chemical potentials, counted from the elements at 0 K, of −5.67 eV for O and −3.46 eV for N, in equilibrium with solid HfN from OQMD, solid ScHfN₂ from Alexandria, solid Hf₃N₂ from the Materials Project and solid Sc₂O₃ from the Materials Project. That heat depends on how stable solid HfN and solid ScHfN₂ really are, for which only a predicted structure was used. The higher the heat at saturation, the less dissolves there. The other elements' sites weren't calculated, and may be cheaper.", "With the O on N1, relaxing moves the nearest atoms: 4 Hf by 0.08 Å outwards; 2 Sc by 0.03 Å outwards. The O stays on the site, and as nearest neighbours has 2 Sc at 2.29 Å and 4 Hf at 2.34 Å. By the cell's stress and the host's bulk modulus, each atom of O would hardly change the crystal's volume, by 0.2 Å³. This state has no moments, and no run started with one on the solute.", "On N2 the O would change the volume by +0.2 Å³, and has 1 Sc at 2.31 Å and 5 Hf at 2.33 Å.", "No site between the atoms was calculated. Each cell was relaxed again after the O had been pushed 0.3 Å off its place, so that no symmetry could hold it. That gained no more than 0.02 eV. A lower form may still have been missed. Zero-point motion and the entropy of vibrations are left out."]}, "run_times": {"this_property": ["Choice of a supercell: 2 s on 16 vCPUs (AMD EPYC).", "r²SCAN single point, 7 runs: from 27 s (10 atoms, 1,152 k-points) to 4.7 min (80 atoms, 144 k-points) on 16 vCPUs, summing to 12 min.", "r²SCAN relaxation in a fixed cell, 6 runs (80 atoms, 16 k-points): from 25 s (6 steps) to 92 s (4 steps) on 16 vCPUs, summing to 5.5 min.", "Together these used 4.7 vCPU-hours.", "Its runs, timed or not, include those on the perfect crystal, but not any shared ones behind its elements' energies and its competing phases."]}}